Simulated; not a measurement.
{"formula": "Li2SrPuO6", "space_group": "R-3", "property": "spin–orbit splittings at the band edges", "method": {"name": "r²SCAN with spin–orbit coupling", "program": "dft", "known_error": "In our tests on 11 semiconductors with no atom heavier than tellurium, r²SCAN's split-off energies were typically 5% under the measured ones (in Carrier and Wei, arXiv:cond-mat/0403409), while its gaps are usually too narrow, and its spin splittings have had only one test against measurement (Sakano et al., arXiv:1205.3005)."}, "notes": ["The bands, and so the gap, were made self-consistent with spin–orbit coupling, with no atom moved.", "The crystal has an inversion, which with time reversal keeps every level twofold, so no band's spins are split.", "Coordinates of k are in the reciprocal axes of the conventional cell.", "The remaining notes are on the crystal's structure and ground state.", "The ground state's two gaps alone don't show whether spin–orbit coupling has inverted the bands.", "Where empty 5f levels set the gap, that in r²SCAN can be far narrower than a hybrid functional's, and we haven't tested it against measurement.", "With spin–orbit coupling a gap in r²SCAN is usually too narrow, unless the bands are inverted, so it needn't be nearer the real one than the gap without."], "structure": {"cell": {"a": 5.284, "c": 16.975}, "sites": [["Li", "6c", 0, 0, 0.1872], ["Sr", "3a", 0, 0, 0], ["Pu", "3b", 0, 0, 0.5], ["O", "18f", 0.0079, 0.313, 0.5633]], "relaxed_in": "r²SCAN", "starting_structure": "a calculated one from the Alexandria database"}, "values": {"r²SCAN_gap_without_the_coupling_eV": 0.61, "r²SCAN_gap_with_the_coupling_eV": 0.38, "valence_top_at": "near k = (0.13, 0.18, 0.07)", "conduction_bottom_at": "near k = (0.04, 0.17, 1.5)", "valence_spin_splitting_meV": 0, "valence_spin_splitting_coefficient_α_eV_Å": 0, "conduction_spin_splitting_meV": 0, "conduction_spin_splitting_coefficient_α_eV_Å": 0}, "ground_state": {"method": "r²SCAN", "program": "dft", "energy_above_hull_meV_per_atom": 144, "magnetic_order": "none"}, "notes_on_the_results": {"notes": ["Without the coupling, the valence edge at the zone-boundary point k = (0, 0.5, 1) has three levels within 472 meV. With it, the second pair of levels there lies 279 meV lower than the first, and the third 648 meV lower. The closest fit to one threefold level has a split-off energy of 372 meV. That doesn't count as a value, since levels so far apart may be unrelated, and fit by chance.", "Without the coupling, the conduction edge isn't a threefold level that lies clear of the other bands, so it gets no split-off energy."]}, "run_times": {"this_property": ["r²SCAN+SOC single point with band energies (10 atoms, 100 k-points, with a search for the band edges over many further k-points): 74 s on 16 vCPUs (Intel Xeon)."]}}